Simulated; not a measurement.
{"formula": "Mg8Pd2Al", "space_group": "C2/m", "property": "plasma frequency and Fermi velocity", "method": {"name": "r²SCAN", "program": "The DFT code and BoltzTraP2 26.3.1", "known_error": "In our tests on 28 metals, its plasma frequencies missed the measured ones by 13% in the median and were mostly too high, most of all in the magnets Fe and FeSn, at 1.7 and 2.6 times the measured."}, "notes": ["BoltzTraP2 interpolated the bands from 5713 irreducible k-points. The sums over the Fermi surface are at 300 K, without spin–orbit coupling. The plasma frequency is Drude's, unscreened. All electrons are taken to have one mean free path λ, which isn't calculated. Correlations that make electrons heavier are left out."], "values": {"plasma_frequency_eV": 5.23, "rms_fermi_velocity_1e5_m_per_s": 7.99, "resistivity_times_mean_free_path_1e-16_ohm_m2": 15.3, "lowest_plasma_frequency_eV": 4.87, "highest_plasma_frequency_eV": 5.76, "resistivity_times_mean_free_path_along_best_axis_1e-16_ohm_m2": 13.2, "resistivity_times_mean_free_path_along_worst_axis_1e-16_ohm_m2": 17.3}, "structure": {"cell": {"a": 8.076, "b": 11.882, "c": 4.878, "beta": 104.33}, "sites": [["Mg", "4g", 0, 0.2451, 0], ["Mg", "4i", 0.3749, 0, 0.1823], ["Mg", "8j", 0.1917, 0.1298, 0.5793], ["Pd", "4h", 0, 0.3204, 0.5], ["Al", "2a", 0, 0, 0]], "relaxed_in": "r²SCAN", "starting_structure": "a calculated one from the Alexandria database"}, "ground_state": {"method": "r²SCAN", "program": "dft", "energy_above_hull_meV_per_atom": 120, "magnetic_order": "none"}, "notes_on_the_results": {"notes": ["The plasma frequency is 5.76 eV at 16° from [10−1], 5.01 along b and 4.87 at 12° from [101], with a root mean square of 5.23. On their own k-mesh, these sums have 0.34 states per eV and atom at the Fermi level.", "The resistivity times λ is 13.2 × 10⁻¹⁶ Ω m² at 15° from [10−1], 16.1 along b and 17.3 at 14° from [101], with a harmonic mean of 15.3."]}, "run_times": {"this_property": ["r²SCAN single point with band energies, 13 runs (11 atoms, 200 k-points): from 8 s (bands at 103 k-points) to 1.7 min (bands at 1,428 k-points) on 16 vCPUs, summing to 7.6 min.", "BoltzTraP2, band interpolation and Boltzmann transport, 4 runs (11 atoms): from 7 s (6 bands, 103 irreducible k-points) to 24 s (7 bands, 2,010 irreducible k-points) on 4 vCPUs (AMD EPYC), summing to 47 s.", "BoltzTraP2, band interpolation and Boltzmann transport (11 atoms, 7 bands, 5,713 irreducible k-points): 81 s on 32 vCPUs (AMD EPYC).", "Together these used 2.8 vCPU-hours."]}}